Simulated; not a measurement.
{"formula": "Sb4(P2Se6)3", "space_group": "P2_1/c", "property": "point defect", "of": {"defect": "Br on Se's site", "site": ["Se", "4e", 0.4327, 0.1423, 0.3829]}, "method": {"name": "DD-RSH-CAM supercell at one k-point, with the atoms held where r²SCAN+rVV10 left them after a search in PBEsol, and corrected for its size", "program": "VASP 6.6.1, with our DFT code for the band gap and the permittivities, and pydefect 0.10.1 for the correction", "known_error": "Seventeen donors' levels were 0.19 eV from measured ones on average, but the six deeper than 0.1 eV were 0.4 off and the worst 1.7."}, "notes": ["VASP then ran DD-RSH-CAM on four of the defect's structures and on the perfect cell, with the atoms held. Those are the states that were stable in r²SCAN or might become so, and the hybrid hasn't tested any other charge. The valence-band top is the perfect cell's highest level, moved by r²SCAN's step from its k-point to the true top, and the gap of 2.2 eV is DD-RSH-CAM's by our DFT code. These values leave out spin–orbit coupling, which narrows the ground state's gap by 0.04 eV. DD-RSH-CAM's share of exact exchange falls from 100% at short range to 11% at long range, which is the inverse of the crystal's electronic permittivity, and is half way between at 0.4 Å.", "Only the nearest neighbours are listed, so longer bonds may be left out.", "The remaining notes are on the crystal's structure and ground state.", "The gap in r²SCAN+rVV10 is typically 20 to 30% too narrow, by our tests."], "structure": {"cell": {"a": 9.553, "b": 7.49, "c": 22.884, "beta": 113.64}, "sites": [["Sb", "4e", 0.0531, 0.0906, 0.343], ["Sb", "4e", 0.3896, 0.2129, 0.6422], ["P", "4e", 0.0752, 0.0704, 0.1439], ["P", "4e", 0.2472, 0.6491, 0.6856], ["P", "4e", 0.4229, 0.5477, 0.9513], ["Se", "4e", 0.1255, 0.1526, 0.0608], ["Se", "4e", 0.1483, 0.0537, 0.8811], ["Se", "4e", 0.1491, 0.2258, 0.7176], ["Se", "4e", 0.1578, 0.6498, 0.1077], ["Se", "4e", 0.1985, 0.5766, 0.9575], ["Se", "4e", 0.2242, 0.7487, 0.2698], ["Se", "4e", 0.4327, 0.1423, 0.3829], ["Se", "4e", 0.4739, 0.5356, 0.7025], ["Se", "4e", 0.4823, 0.1834, 0.053]], "relaxed_in": "r²SCAN+rVV10", "starting_structure": "a calculated one from the Materials Project"}, "values": {"host_band_gap_eV": 2.22, "stable_charges": [1, -1], "transition_levels": [{"charges": "+1/-1", "above_valence_band_eV": 1.46, "below_conduction_band_eV": 0.76}]}, "ground_state": {"method": "r²SCAN+rVV10", "program": "our DFT code", "energy_above_hull_meV_per_atom": 0, "magnetic_order": "none"}, "notes_on_the_results": {"notes": ["Charges from +1 to −1 were calculated, in a supercell of 112 atoms whose images lie 12.1 Å apart. There, at one mean-value k-point, away from Γ, VASP relaxed twelve defect structures with PBEsol, and then, with r²SCAN+rVV10, the best at each charge that the defect held. A relaxation stops, often at its first step in the second functional, once it is predicted to gain under 4 meV more in the first or 8 meV in the second, and that gain is counted. One that runs out of steps may have up to 50 meV left. The size correction (after Kumagai and Oba) uses a static permittivity of 13 to 50 by axis. Of three sites it is on the one that is lowest at a charge of +1, by 0.04 and 0.08 eV in PBEsol. Its other charges were started only there, and on another site its levels may differ. Of the nine sites that Se has, only three were calculated.", "As the Fermi level rises through the gap, the defect's charge goes from +1 to −1. (+1/−1) lies 1.46 eV above the valence-band top and 0.76 eV below the conduction-band bottom. It takes more than one electron at once (negative U), and there the charge 0 lies 0.32 eV higher.", "Counting from the valence-band top, the study from r²SCAN+rVV10's energies, in HSE06's gap of 2.1 eV, has (+1/−1) at 1.29 eV. That puts (+1/−1) 0.78 eV below HSE06's conduction-band bottom.", "At a charge of +1, it has 1 P at 2.26 Å, where Se had 1 P at 2.15 Å. At a charge of −1, it has 1 Sb at 2.84 Å, 1 P at 2.99 Å and 2 Se at 3.01 to 3.35 Å, where Se had 1 P at 2.15 Å and 1 Se at 3.44 Å, and lies 0.9 Å off the site."]}, "run_times": {"this_property": ["Our DFT code, r²SCAN DFPT permittivity and Born charges with their ground state (56 atoms, 12 k-points, 24-point k-mesh for the density and further k-points of its own for the field's response): 11 min on 16 vCPUs (AMD EPYC).", "Our DFT code, RPA@r²SCAN dielectric matrix at one q-point with its ground state (56 atoms, 2 k-points, 6,258 empty bands, 100 eV screening cutoff): 64 min on 16 vCPUs (AMD EPYC).", "Our DFT code, DD-RSH-CAM single point (56 atoms, 4 k-points): 10 min on 32 vCPUs (AMD EPYC).", "Our DFT code, DD-RSH-CAM's screened stand-in single point with band energies (56 atoms, 4 k-points, bands at 3 k-points): 2.7 h on 32 vCPUs (AMD EPYC).", "Our DFT code, r²SCAN single point, 2 runs (56 atoms): 18 s (9 k-points) and 47 s (32 k-points) on 16 vCPUs (AMD EPYC).", "Our DFT code, r²SCAN single point with band energies, 4 runs (56 atoms): from 33 s (18 k-points, bands at 4 k-points) to 1.9 min (9 k-points, bands at 32 k-points) on 16 vCPUs, summing to 4.7 min.", "Our DFT code, HSE06 single point with band energies (56 atoms, 4 k-points, bands at 3 k-points): 2.7 h on 32 vCPUs (AMD EPYC).", "Our DFT code, r²SCAN DFPT Γ-point phonons, permittivity and Born charges with their ground state (56 atoms, 12 k-points, 24-point k-mesh for the density and further k-points of its own for the field's response): 22 min on 16 vCPUs (AMD EPYC).", "Our DFT code, r²SCAN DFPT Γ-point phonons with their ground state (56 atoms, 40 k-points): 34 min on 16 vCPUs (AMD EPYC).", "pydefect, finite-size charge corrections, 30 runs: 2 to 10 s each on 4 vCPUs, summing to 2.0 min.", "Its runs, timed or not, include those on the perfect crystal, and the semilocal search for the defect's structures."]}}